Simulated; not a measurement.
{"formula": "C4H10N4O6", "space_group": "P2_1/c", "property": "refractive index and optical absorption", "method": {"name": "r²SCAN+rVV10 by independent particles, moved to HSE06's gap, without excitons, local fields, phonons or spin–orbit coupling", "program": "dft", "known_error": "In our tests on three crystals of molecules or rare-gas atoms the refractive index was 6 to 9% too high, partly because their relaxed cells are denser than the measured ones."}, "notes": ["Local fields, which are strong in a molecule or a molecular ion, would lower the index most along its bonds, and can halve the birefringence, though they hardly changed a carbonate's.", "The onsets rest on HSE06's gap, which is too narrow in such crystals, and leave out excitons, which lower a real edge and so take back much of that error, or reverse it. In our two tests, that gap lay 0.3 and 0.4 eV above the measured edge of absorption.", "Coordinates of k are in the reciprocal axes of the conventional cell.", "The remaining notes are on the crystal's structure and ground state.", "In a crystal of molecules, the gap in r²SCAN+rVV10 was typically 35 to 45% narrower than by G₀W₀ in our tests."], "structure": {"cell": {"a": 4.958, "b": 12.353, "c": 6.581, "beta": 94.47}, "sites": [["C", "4e", 0.1265, 0.0279, 0.0505], ["C", "4e", 0.2245, 0.6309, 0.1265], ["H", "4e", 0.0615, 0.2286, 0.5153], ["H", "4e", 0.1113, 0.0879, 0.5504], ["H", "4e", 0.3197, 0.7085, 0.6711], ["H", "4e", 0.4571, 0.4986, 0.7268], ["H", "4e", 0.4596, 0.197, 0.2057], ["O", "4e", 0.1646, 0.1249, 0.031], ["O", "4e", 0.2862, 0.5384, 0.655], ["O", "4e", 0.2921, 0.5337, 0.1692], ["N", "4e", -0.0051, 0.6512, 0.0142], ["N", "4e", 0.3806, 0.714, 0.1941]], "relaxed_in": "r²SCAN+rVV10", "starting_structure": "a measured one from the Crystallography Open Database"}, "values": {"refractive_index_at_long_wavelengths": 1.61, "electronic_permittivity": 2.59, "refractive_index_at_589_nm": 1.63, "refractive_index_at_589_nm_by_polarisation": {"at 31° from c": 1.46, "at 36° from a": 1.68, "along b": 1.73}, "birefringence_at_long_wavelengths": 0.26, "birefringence_at_589_nm": 0.271, "abbe_number": 48, "onset_of_direct_absorption_at_1_per_μm_eV": 4.96, "onset_above_band_gap_eV": 0.05, "onset_of_direct_absorption_at_10_per_μm_eV": 5.89, "direct_absorption_at_589_nm_per_μm": 0, "efficiency_of_an_ideal_solar_cell_0.5_μm_thick_by_direct_absorption_percent": 0.0}, "ground_state": {"method": "r²SCAN+rVV10", "program": "dft", "energy_above_hull_meV_per_atom": 50, "magnetic_order": "none"}, "notes_on_the_results": {"notes": ["Every transition is moved up by 1.19 eV, which makes the least direct gap 4.91 eV, as in HSE06. That is also its band gap.", "The transition across r²SCAN+rVV10's least direct gap, at the zone-boundary point k = (0.5, 0, 0), is weak: its Kane energy 2|p|²/m is 0.04 eV, as a mean over polarisations. That is summed over the 2 transitions within about 0.03 eV of the lowest. The first transition at that point whose mean Kane energy is 1 eV or more lies 2.16 eV higher.", "The polarisations' onsets lie close together: their spread, from where one reaches 1 per μm to where all do, is 0.04 eV.", "Up to 12 eV, the mean ε₂, smoothed by 0.1 eV, has peaks of 0.69 at 6.0 eV, 2.9 at 7.2 eV, 2.2 at 8.8 eV and 2.2 at 10.6 eV.", "The remaining notes are on the crystal's structure and ground state.", "Its volume ends 6% smaller than in the measured structure from which it began. The calculation leaves out thermal and zero-point expansion."]}, "run_times": {"this_property": ["HSE06 single point with band energies (48 atoms, 16 k-points, bands at 4 k-points): 23 s on 16 vCPUs (AMD EPYC).", "r²SCAN+rVV10 single point with independent-particle optics (48 atoms, 48 k-points, 24-point k-mesh for the optics, 188 bands, k·p interpolation between the k-points): 36 s on 16 vCPUs (AMD EPYC).", "r²SCAN+rVV10 single point with independent-particle optics (48 atoms, 48 k-points, 1 k-point for the optics, 69 empty bands): 22 s on 16 vCPUs (AMD EPYC).", "Together these used 22 vCPU-minutes."]}}